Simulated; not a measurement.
{"formula": "Gd0.125Bi0.875VO4", "space_group": "I4_1/amd", "property": "random alloy", "of": {"alloy": "Gd1-xBixVO4", "x": 0.875}, "method": {"name": "r²SCAN on a special quasirandom cell of 96 atoms, at 0 K and without the entropy of mixing; the gap is HSE06's without spin–orbit coupling, from that cell's highest filled level to its lowest empty one", "program": "The DFT code, and icet 4.0 for the arrangement", "known_error": "In our tests on 25 oxides of early transition metals to which it gave 2 to 4 eV, HSE06 missed the measured gap, mostly an edge of absorption, by 0.4 eV on average, and was usually too wide."}, "notes": ["The gap is that of one small arrangement, whose outermost levels may lie on a few atoms, so it can differ in a larger cell.", "In our tests two codes' mixing energies differed by up to 1.3 meV per atom, which here would be 0.07 eV in the interaction parameter.", "r²SCAN can choose the wrong magnetic order for an end member, or give one to a crystal that really has none.", "Spin–orbit coupling is left out, which may narrow the gap.", "The cell holds only 2 Gd atoms, so it is a rough stand-in for a random alloy.", "The distances are means over each shared site's 8 nearest atoms."], "structure": {"origin_choice": 2, "cell": {"a": 7.293, "c": 6.429}, "sites": [[{"Gd": 0.125, "Bi": 0.875}, "4a", 0, 0.75, 0.125], ["V", "4b", 0, 0.25, 0.375], ["O", "16h", 0, 0.0688, 0.2055]], "relaxed_in": "r²SCAN", "starting_structure": "one between the relaxed GdVO4 and BiVO4, both begun in the structure of GdVO4, which is a measured one from the Crystallography Open Database"}, "values": {"band_gap_eV": 3.89, "mixing_energy_meV_per_atom": 0.5, "interaction_parameter_eV_per_shared_site": 0.026, "formation_energy_eV_per_atom": -2.257, "net_spin_moment_μB_per_atom": 0.0, "mean_sizes_of_spin_moments_in_atomic_spheres_μB": {"Gd": 6.88}, "density_g_per_cm3": 6.17, "volume_Å3_per_atom": 14.25, "volume_above_vegards_law_percent": 0.0, "mean_nearest_neighbour_distances_Å": {"Gd–O": 2.41, "Bi–O": 2.45}}, "ground_state": {"method": "r²SCAN", "program": "dft", "energy_above_hull_meV_per_atom": 0}, "notes_on_the_results": {"notes": ["The cell's spins were started in the antiferromagnetic order that was found for GdVO4. No other start was tried, so a lower state may exist, and a real alloy's spins may be disordered. The mixing energy is taken from each end member's own lowest state, which for BiVO4 has no moments.", "The search for the arrangement kept half of the Bi atoms on the sites of each direction of spin, as a random alloy has them on average.", "The structure is the supercell's average, in GdVO4's symmetry, and the atoms lie up to 0.05 Å from its sites. A learned potential took the relaxation's first steps, and DFT finished it.", "The formation energy is relative to rhombohedral Bi, ferromagnetic hcp Gd, bcc V and O₂ molecules."]}, "run_times": {"this_property": ["r²SCAN single point, 10 runs (spin-polarised): from 5 s (12 atoms, 4×4×4 k-mesh) to 24 s (12 atoms, 6×6×6 k-mesh) on 4 vCPUs, summing to 2.2 min.", "r²SCAN single point (96 atoms, 3×3×3 k-mesh, spin-polarised): 4.5 min on 16 vCPUs (Intel Xeon).", "r²SCAN relaxation, 2 runs (12 atoms, spin-polarised, 6 steps): 19 s (4×4×4 k-mesh) and 19 s (32 k-points) on 4 vCPUs (Intel Xeon).", "r²SCAN relaxation (96 atoms, 8 k-points, spin-polarised, 6 steps): 4.7 min on 16 vCPUs (Intel Xeon).", "r²SCAN single point with band energies, 4 runs (spin-polarised): from 14 s (12 atoms, 6×6×6 k-mesh, bands at 60 k-points) to 49 min (96 atoms, 3×3×3 k-mesh, bands at 35 k-points) on 16 vCPUs, summing to 69 min.", "r²SCAN single point with band energies (12 atoms, 6×6×6 k-mesh, bands at 4 k-points, spin-polarised): 25 s on 4 vCPUs (Intel Xeon 6975P-C).", "The learned potential PET-OMat, first guess at the structure, which DFT may not use (12 atoms): 9 s on 4 vCPUs (AMD EPYC).", "r²SCAN single point, 3 runs (12 atoms): from 9 s (6×6×6 k-mesh) to 12 s (4×4×4 k-mesh, spin-polarised) on 4 vCPUs (Intel Xeon), summing to 32 s.", "r²SCAN relaxation, 3 runs (12 atoms): from 7 s (32 k-points, 2 steps) to 17 s (45 k-points, 6 steps) on 4 vCPUs (Intel Xeon), summing to 36 s.", "r²SCAN single point with band energies, 3 runs (12 atoms, 4×4×4 k-mesh): from 8 s (bands at 17 k-points) to 18 s (bands at 32 k-points) on 4 vCPUs (Intel Xeon), summing to 39 s.", "The learned potential PET-OMat, relaxations of the shaken end members, with the choice of their supercell (96 atoms): 41 s on 4 vCPUs (AMD EPYC).", "icet and the learned potential PET-OMat, search for a special quasirandom structure, and its relaxation to start DFT from, 2 runs (96 atoms): 26 to 28 s each on 4 vCPUs (AMD EPYC).", "HSE06 single point with band energies (96 atoms, 8 k-points, bands at 3 k-points, spin-polarised): 17 min on 32 vCPUs (Intel Xeon).", "Together these used 31 vCPU-hours.", "Its runs, timed or not, include those on its pure end members."]}}